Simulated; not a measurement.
{"film": "amorphous MgAl₂O₄", "guest": "Ba", "charge": "+2", "method": "Plane-wave PAW DFT in our DFT code, at Γ, in fixed periodic cells with one added atom of the guest. Many starts were proposed by a learned potential, and r²SCAN found every structure here, with a cutoff of 330 eV, coarse grids and a held total spin. Energies are single points at those structures, with a free spin and the program's search for lower electronic states, in r²SCAN, r²SCAN+rVV10 and PBEsol at 570 eV, and in HSE06 and DD-PBE0 at 510 eV. (The cutoffs are smooth, and the program's warnings quote their upper ends, 10% higher.) Another method may prefer another site, spin or path than r²SCAN's. DD-PBE0 is PBE0 with 1/ε∞ of exact exchange, here 0.36. A full shell with a wide gap was tested for a magnetic state only in r²SCAN. There is no spin–orbit coupling, and no thermal or zero-point term. A cell's highest filled and lowest empty Kohn–Sham levels are given where they lie at the guest, shifted for its images, which can put them outside the gap.", "cells": "The film is modelled by 6 periodic cells, with no surface, which were chosen from 8 for a low energy and a wide gap. First the learned potential PET-MAD-S 1.6 quenched them from the melt at a median rate of about 60 K/ps, with springs to keep hot anions from pairing. r²SCAN, in an earlier build of our DFT code, then aged each by keeping whichever of over 100 local disturbances lowered it, and r²SCAN+rVV10 relaxed it to zero stress. This record uses 2 of them.", "check_against_measurements": "This film and charge haven't been checked. In the method's main check, which it missed, singly charged ions' barriers in SiO₂ and As₂Se₃ were about a quarter too low. Six looser comparisons were from 56% too low to 31% too high, and four disputed or doubtful measurements were missed by factors of 2 to 9.", "known_errors": "Cells' barriers scatter by a median 21% of their mean. A missed chain leaves a barrier too high, and a missed site too low. Searched twice as hard from another seed, 11 barriers under 2.8 eV moved by a mean of 7% (37% at worst). Higher ones are usually too high: 11 moved by a mean of 12% (39% at worst), mostly downwards. The RPA, at r²SCAN's structures, differed from 113 full shells' barriers by a mean of 4%, and VASP's r²SCAN from 14 barriers by 1%. In cells four times as large, 9 barriers at charge +1 moved by a mean of 1.4%, and 3 other saddles weren't found again. Real films have rarer and deeper traps, and other defects, than a few small cells do.", "film_alone": {"atoms_in_a_cell": {"Al": 30, "Mg": 15, "O": 60}, "density_g_per_cm3": 3.11, "r²SCAN_permittivity_at_Γ_as_a_median_of_three_cells": {"static": 8.49, "optical": 2.79}, "gap_at_Γ_eV": {"r²SCAN": 4.29, "r²SCAN+rVV10": 4.22, "PBEsol": 3.54, "HSE06": 5.33, "DD-PBE0": 7.17}}, "definitions": "A cell's barrier is the highest top on the lowest chain of hops found that takes the guest from its lowest site to a site at least 10 Å away, and counts from the lowest site. The search, in r²SCAN, pulled the guest from the low sites in many directions, ran elastic bands between some of them, converged the saddles that mattered, and relaxed to both sides of each. The other methods were run only at the first site and r²SCAN's one or two highest tops, so they can miss their own highest. It's that atom's own barrier, with no field and no other defect. The charge is the whole cell's, and the barrier has no correction for its images. The film's strain energy is that of its atoms as they stand, with the guest taken away, over the untouched film. Its lasting change compares the last site with the first, each emptied and relaxed. Two of the film's atoms count as bonded up to 0.33 Å over their covalent radii's sum, unless both are Si, Ge, B or P and they share two or more N, O or C neighbours. A bond is listed as broken or made only if their distance also changes by over 0.5 Å, and a metal's contacts with metals, Si or Ge aren't listed.", "this_charge's_mean_energy_over_the_stablest_at_mid-gap_eV": {"r²SCAN": 0.0, "HSE06": 0.0}, "mean_barrier_eV": {"r²SCAN": 5.26, "r²SCAN+rVV10": 5.27, "PBEsol": 4.83, "HSE06": 5.09, "DD-PBE0": 5.1}, "methods_spread_percent_of_r²SCAN's": 8, "methods_agree_on_the_cells'_order": true, "rates": {"about": "log₁₀ of the rate a second of such a move, from each method's mean barrier, with an assumed prefactor of 10¹³ a second, no field, and the film and the charge unchanged. An error of 0.2 eV is 1.5 powers of ten at 400 °C.", "100 °C": {"r²SCAN": -58.0, "r²SCAN+rVV10": -58.2, "PBEsol": -52.2, "HSE06": -55.7, "DD-PBE0": -55.9, "r²SCAN's_slowest_and_fastest_cells": [-61.3, -54.7]}, "400 °C": {"r²SCAN": -26.4, "r²SCAN+rVV10": -26.5, "PBEsol": -23.2, "HSE06": -25.1, "DD-PBE0": -25.2, "r²SCAN's_slowest_and_fastest_cells": [-28.2, -24.5]}}, "by_cell": {"cell 1": {"search": "7 paths that a learned potential proposed, 177 pulls and 8 bands met 134 sites and 41 converged saddles, in 12,390 force calls, of which the last 4,924 gained little or nothing.", "barrier_eV": {"r²SCAN+rVV10": 5.53, "PBEsol": 5.29, "HSE06": 5.37, "DD-PBE0": 5.33}, "r²SCAN": {"lowest_site": {"film's_bonds_changed": {"broken": {"Al–O": 3, "Mg–O": 6}, "made": {"Al–O": 4, "Mg–O": 8}}, "neighbours_Å": "O 2.56, O 2.57, O 2.59, O 2.72, O 2.73, O 2.93, O 2.96, O 3.06", "guest's_Bader_charge_e": 1.59, "cell's_moment_μB": 0, "film's_strain_energy_eV": 3.46, "atoms_within_3.6_Å_of_the_guest_xyz": "O 2.27 1.15 -0.27; O -0.97 -2.01 1.28; O -2.50 0.10 0.64; O -0.10 2.49 -1.08; O 1.01 -0.43 2.50; O -0.81 -2.18 -1.78; O 0.99 -0.19 -2.78; O 0.92 2.46 1.57; Al 1.43 2.72 -0.18; Al 0.51 -2.21 2.28; Al -2.62 -1.54 1.14; Al 0.75 -1.96 -2.55; Mg -1.74 1.96 -2.05; Mg -0.80 -3.32 -0.18; O 1.03 -3.27 0.86; Mg 2.56 1.00 -2.23; O 3.23 -1.28 0.82"}, "highest_top": {"distance_from_the_lowest_site_Å": 1.4, "film's_bonds_changed_since_then": {"broken": {"Al–O": 5, "Mg–O": 8}, "made": {"Al–O": 2, "Mg–O": 8}}, "neighbours_Å": "O 2.41, O 2.58, O 2.58, O 2.65, O 2.70, O 2.77, O 2.88, O 3.17, Mg 3.32", "guest's_Bader_charge_e": 1.53, "cell's_moment_μB": 0, "film's_strain_energy_eV": 7.97, "atoms_within_3.6_Å_of_the_guest_xyz": "O -0.97 0.16 2.20; O -0.94 0.49 -2.35; O 0.74 2.47 -0.11; O 0.30 -2.47 -0.91; O 1.86 -0.29 -1.94; O -2.24 1.60 0.27; O 0.38 -2.13 1.89; Mg -1.66 2.03 -1.46; Al -1.26 -1.58 2.26; Al 0.64 0.54 -3.02; Al -1.90 1.61 1.95; O 3.00 0.80 0.65; Al 1.82 -2.02 -1.65; Mg 2.38 0.23 2.29; O -2.11 -2.44 0.90; Al 2.26 2.48 0.79; Al -1.20 -3.21 -0.41; O -2.94 -0.97 -1.58"}, "hops": [{"neighbours_at_the_top_Å": "O 2.41, O 2.58, O 2.58, O 2.65, O 2.70, O 2.77, O 2.88, O 3.17, Mg 3.32", "next_site_eV": 2.37, "neighbours_there_Å": "O 2.49, O 2.53, O 2.59, O 2.68, O 2.84, O 2.86, O 2.95, O 3.01, O 3.19", "guest_moves_Å": 2.5, "film's_largest_move_Å": 4.2, "lesser_sites_passed": 10}, {"top_eV": 4.66, "neighbours_at_the_top_Å": "O 2.31, O 2.49, O 2.54, O 2.55, O 2.60, Mg 2.61, O 2.73, Mg 2.84, O 3.03, O 3.16", "next_site_eV": 2.2, "neighbours_there_Å": "O 2.33, O 2.54, O 2.58, O 2.62, O 2.80, O 2.96, O 2.98, O 3.08, O 3.18", "guest_moves_Å": 2.2, "film's_largest_move_Å": 1.9, "lesser_sites_passed": 1}, {"top_eV": 4.47, "neighbours_at_the_top_Å": "O 2.28, O 2.45, O 2.58, O 2.71, O 2.81, Mg 2.83, O 3.06, O 3.16, O 3.29, O 3.36", "next_site_eV": 0.74, "neighbours_there_Å": "O 2.47, O 2.48, O 2.64, O 2.65, O 2.70, O 2.82, O 2.83, O 2.97, O 3.38", "guest_moves_Å": 5.6, "film's_largest_move_Å": 2.6, "lesser_sites_passed": 6}, {"top_eV": 4.26, "neighbours_at_the_top_Å": "O 2.35, O 2.50, O 2.60, O 2.81, O 2.86, O 2.91, Al 2.92, O 3.03, O 3.16, O 3.35", "next_site_eV": 1.7, "neighbours_there_Å": "O 2.41, O 2.50, O 2.53, Al 2.69, O 2.76, O 2.80, O 2.84, O 2.84, O 2.91, O 3.15", "guest_moves_Å": 4.2, "film's_largest_move_Å": 2.8, "lesser_sites_passed": 5}, {"top_eV": 4.79, "neighbours_at_the_top_Å": "O 2.44, O 2.49, O 2.64, O 2.64, O 2.66, O 2.71, O 2.89", "next_site_eV": 0.85, "neighbours_there_Å": "O 2.46, O 2.47, O 2.50, O 2.71, O 2.88, O 2.91, O 2.92, O 3.07", "guest_moves_Å": 3.8, "film's_largest_move_Å": 3.6, "lesser_sites_passed": 2}, {"top_eV": 5.21, "neighbours_at_the_top_Å": "O 2.19, O 2.40, O 2.51, O 2.54, O 2.60, O 2.69, Al 2.78, O 2.94", "next_site_eV": 4.63, "neighbours_there_Å": "O 2.35, O 2.38, O 2.40, O 2.50, O 2.58, O 2.84, O 2.92, Al 2.96, O 3.02, O 3.10", "guest_moves_Å": 2.7, "film's_largest_move_Å": 2.1, "lesser_sites_passed": 4}], "film's_bonds_changed_at_the_end": {"broken": {"Al–O": 7, "Mg–O": 9}, "made": {"Al–O": 4, "Mg–O": 7}}, "lasting_change_in_the_film_eV": 0.3}}, "cell 2": {"search": "3 paths that a learned potential proposed, 245 pulls and 7 bands met 96 sites and 31 converged saddles, in 12,173 force calls, of which the last 4,766 gained little or nothing.", "barrier_eV": {"r²SCAN": 5.01, "r²SCAN+rVV10": 5.02, "PBEsol": 4.36, "HSE06": 4.81, "DD-PBE0": 4.86}, "r²SCAN": {"lowest_site": {"film's_bonds_changed": {"broken": {"Al–O": 2, "Mg–O": 7}, "made": {"Al–O": 3, "Mg–O": 5}}, "neighbours_Å": "O 2.65, O 2.66, O 2.74, O 2.76, O 2.78, O 2.85, O 2.86, O 3.00, O 3.12, O 3.37", "guest's_Bader_charge_e": 1.59, "cell's_moment_μB": 0, "film's_strain_energy_eV": 2.0, "atoms_within_3.6_Å_of_the_guest_xyz": "O 1.51 2.18 -0.01; O 2.46 -1.00 -0.21; O -2.37 1.37 0.00; O -0.08 -2.12 -1.77; O 0.19 1.10 2.55; O 1.36 0.64 -2.42; O -1.29 0.58 -2.49; O 0.67 -2.74 1.04; O -2.28 -0.94 1.91; Al -1.41 -1.20 -2.64; Al 2.26 -2.05 1.15; Mg -3.25 -0.48 0.26; Al -1.42 0.20 3.04; O -2.73 -1.39 -1.41; Al 2.33 1.86 -1.64; Al -2.49 1.59 -1.73; Al 0.37 -3.36 -0.58; Mg 2.15 1.92 1.88; Mg 1.52 -1.43 -2.86"}, "highest_top": {"distance_from_the_lowest_site_Å": 3.2, "film's_bonds_changed_since_then": {"broken": {"Al–O": 5, "Mg–O": 3}, "made": {"Al–O": 7, "Mg–O": 7}}, "neighbours_Å": "O 2.43, O 2.53, O 2.58, O 2.59, O 2.74, O 2.87, O 2.88", "guest's_Bader_charge_e": 1.55, "cell's_moment_μB": 0, "film's_strain_energy_eV": 5.93, "atoms_within_3.6_Å_of_the_guest_xyz": "O -1.77 0.39 1.61; O 0.67 0.70 -2.34; O 1.98 -1.37 -0.92; O -0.63 -1.59 -1.95; O -1.80 1.88 -0.86; Al -1.70 2.06 0.93; O -0.01 2.46 1.48; O 0.81 -2.15 1.74; Al 1.00 -1.14 -2.46; Mg -0.60 -0.31 3.01; Al 1.66 -2.69 0.14; Mg 3.43 -0.10 -0.67; O 3.25 0.64 1.34"}, "hops": [{"top_eV": 5.01, "neighbours_at_the_top_Å": "O 2.43, O 2.53, O 2.58, O 2.59, O 2.74, O 2.87, O 2.88", "next_site_eV": 2.42, "neighbours_there_Å": "O 2.42, O 2.51, O 2.55, O 2.72, O 2.86, O 2.87, O 3.15", "guest_moves_Å": 5.9, "film's_largest_move_Å": 3.3, "lesser_sites_passed": 3}, {"top_eV": 2.96, "neighbours_at_the_top_Å": "O 2.40, O 2.55, O 2.59, O 2.79, O 2.83, O 3.01, O 3.23, O 3.33", "next_site_eV": 2.53, "neighbours_there_Å": "O 2.44, O 2.54, O 2.67, O 2.81, O 2.87, O 2.98, O 3.19, O 3.29, O 3.30", "guest_moves_Å": 0.4, "film's_largest_move_Å": 1.7}, {"top_eV": 3.71, "neighbours_at_the_top_Å": "O 2.46, O 2.49, O 2.60, O 2.61, O 2.69, O 2.95, Mg 3.09, O 3.14, O 3.16", "next_site_eV": 2.43, "neighbours_there_Å": "O 2.47, O 2.47, O 2.48, O 2.64, O 2.75, O 2.90, O 3.00", "guest_moves_Å": 2.3, "film's_largest_move_Å": 3.1, "lesser_sites_passed": 2}, {"top_eV": 3.84, "neighbours_at_the_top_Å": "O 2.48, O 2.50, O 2.55, O 2.59, O 2.69, Al 2.80, O 2.93, O 2.95, O 3.19, Mg 3.41", "next_site_eV": 3.4, "neighbours_there_Å": "O 2.55, O 2.65, O 2.65, O 2.66, O 2.73, O 2.81, O 2.85, Al 2.86, O 2.94, O 3.16, Mg 3.37", "guest_moves_Å": 2.5, "film's_largest_move_Å": 1.5, "lesser_sites_passed": 1}, {"top_eV": 4.78, "neighbours_at_the_top_Å": "O 2.53, O 2.53, O 2.59, O 2.61, O 2.65, O 2.71, Mg 2.91, O 2.93, O 3.07", "next_site_eV": 2.99, "neighbours_there_Å": "O 2.48, O 2.50, O 2.61, O 2.64, O 2.71, O 2.77, Mg 2.96, O 3.07, O 3.18, O 3.19, O 3.36", "guest_moves_Å": 1.6, "film's_largest_move_Å": 2.3, "lesser_sites_passed": 2}], "film's_bonds_changed_at_the_end": {"broken": {"Al–O": 7, "Mg–O": 10}, "made": {"Al–O": 3, "Mg–O": 15}}, "lasting_change_in_the_film_eV": 1.23}}}, "doubts": ["Some of these results are doubtful; see the notes after them."], "notes_on_the_results": {"doubts": ["In cell 2 the guest leaves the film damaged, so a lower way probably exists, which may be a collective one."]}, "run_times": ["further relaxations at one charge, in r²SCAN at the searches' cutoff, in our DFT code, 2 runs (106 atoms): 46 to 52 s each on one H100.", "a stretch of the search for hops, in r²SCAN at the searches' cutoff, in our DFT code, 4 runs (106 atoms): 276 to 701 s each on one H100.", "searches for saddles and their ends with a learned potential, and not DFT, 4 runs (106 atoms): 662 to 703 s each on one shared H100.", "saddles from proposed paths, in r²SCAN at the searches' cutoff, in our DFT code, 2 runs (106 atoms): 74 to 190 s each on one H100.", "single points in r²SCAN, with the search for lower states, in our DFT code, 8 runs (105 to 106 atoms): 99 to 264 s each on 8 vCPUs (AMD EPYC 9755).", "single points in r²SCAN, then r²SCAN+rVV10, then PBEsol, with the search for lower states, in our DFT code, 4 runs (106 atoms): 71 to 91 s each on 8 vCPUs (AMD EPYC 9755).", "single points in HSE06, then DD-PBE0, with the search for lower states, in our DFT code, 4 runs (106 atoms): 14 to 18 s each on one H100.", "relaxations of the film with the guest taken out, in r²SCAN at the searches' cutoff, in our DFT code, 2 runs (105 atoms): 270 to 386 s each on 4 vCPUs (AMD EPYC 9755)."]}